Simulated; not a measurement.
{"case": "Bi in place of N at the interface of AlN on GaN(0001)", "method": "The results below are calculated by density functional theory, and not measured. Each follows the name of its functional. The learned potential PET-MAD relaxed 72 starting structures. From its lowest, undistorted sites and displacements of the best, r²SCAN in our DFT code (PAW, 500 eV, Gaussian smearing of 0.1 eV) relaxed 21 to 0.02 eV/Å on a shifted 4×4 k-mesh, and gave the listed sites' values on 10×10. The cell keeps the clean superlattice's size. HSE06, also in our DFT code, ran on the whole cell at r²SCAN's structures. Its value is its difference from r²SCAN on 4×4, added to r²SCAN's. Taking that on 3×3 instead moves the energies and shifts that are given by up to 0.01 eV. Band edges are the bulk crystal's in the same functional, placed in the cell by the potential at its atoms. For the lower density, only each region's lowest site, and any undistorted rival of a distorted one, were relaxed again by r²SCAN in a wider cell, with spin where they had it and values on 4×4. The meshes leave a change of under about 0.03 eV between the densities unresolved. A site has spin only where a moment is given. Nothing has spin–orbit coupling.", "check_against_measurements": "Eight partition energies, of B, P and As between Si or Ge and SiGe and of Be and Zn at junctions on GaAs and InP, were compared with values worked out from measured concentrations, after scaling to the measured alloy where that differed. r²SCAN had the preferred side right in all eight and missed them by 0.05 eV (root mean square), and HSE06 by 0.07 eV, against 0.12 eV for guessing no preference. Arsenic was tested only against Ge, and the values on Si are means over two ordered alloys, of which that with 25% Ge gave P no preference. No measurement tested the segregation energies to the interface itself, the shifts, the offsets, any interstitial, any other dopant or host, or any other sort of junction.", "numerical_checks": "In 13 cases at such junctions, r²SCAN single points in VASP came within 0.02 eV of our DFT code's for one segregation energy each and any shift, and a finer k-mesh moved those by up to 0.02 eV. A longer search found no lower site for that energy. In eight more, with Li, Na, Cu, Br, Tl, Pb, Sc and Cd, r²SCAN in VASP came within 0.03 eV.", "limits": "This is one ordered interface at 0 K, with one dopant atom in each cell. It has no steps, dislocations, vacancies, clusters or second phases, which can dominate a real sample, and nothing tests whether so much of the dopant would dissolve.", "interface": "Calculated figures here are r²SCAN's, unless another method is named. The cell is a coherent (0001) superlattice of 23 Å of GaN and 22 Å of AlN, in the wurtzite structure, at r²SCAN's lattice constant of GaN (a = 3.183 Å). The AlN is stretched by 2.4% in the plane. The two interfaces have opposite polarisation charges, and the doped one, in the cell's middle, has the AlN on the Ga-polar face. In the clean cell no carriers screen those charges, so an electron's energy changes by −0.52 eV/nm upwards through the GaN and by +0.58 through the AlN. These fields depend on the layers' thicknesses, and a dopant's carriers can screen them. The atoms and the period were relaxed in r²SCAN from the ideal lattice's sites. No intermixed or stepped interface was tried, and there are no dislocations.", "definitions": "The segregation energy is that of the cell with Bi on the lowest site found at the interface, less that with it on the lowest found in one side's interior, both in place of N. It is negative where the dopant prefers the interface, which reaches from about 4.4 Å under the boundary to 2.5 Å over it. The boundary is the height at which GaN, below, meets AlN. The energies in sites count from that lowest site at the interface. Every cell is neutral and has one dopant, so in an interior too the dopants form a sheet. Its carriers can pass to the other side, 1 to 2 nm away, so that reference isn't a bulk crystal's at a set Fermi level. The shift is the rise that the dopant gives to the bands of AlN against those of GaN, from the electrostatic potential at each side's deep atoms, followed along its slope to the boundary. Only one of the cell's two interfaces is doped. An offset is the edge of AlN less that of GaN. It wasn't tried in place of Ga or Al or as an interstitial, where it may lie lower.", "warnings": ["Some of these results are doubtful; see the notes after them."], "dopant_density_in_1e14_per_cm2": 2.85, "segregation_energy_eV": {"from the interior of GaN": {"r2SCAN": 0.01, "HSE06": 0.01}, "from the interior of AlN": {"r2SCAN": -2.09, "HSE06": -1.85}}, "band_offset_shift_eV": {"r2SCAN": null, "HSE06": null}, "lowest_site_at_the_interface": {"relaxed_in": "r2SCAN", "place": "the fourth atomic layer of GaN", "sort": "in place of N", "height_over_the_boundary_A": -4.5, "neighbours": "4 Ga at 2.37 to 2.41 Å", "replaces_atom": 57, "largest_move_of_another_atom_A": 0.6}, "partition_energy_eV": {"inside AlN less inside GaN": {"r2SCAN": 2.1, "HSE06": 1.85}}, "band_offsets_eV": {"r2SCAN": {"clean": {"valence": -0.5, "conduction": 1.51}}, "HSE06": {"clean": {"valence": -0.48, "conduction": 1.39}}}, "at_a_lower_density_in_r2SCAN": {"dopant_density_in_1e14_per_cm2": 0.71, "segregation_energy_eV": {"from the interior of GaN": 0.0, "from the interior of AlN": -1.78}, "band_offset_shift_eV": null, "neighbours_at_the_interface": "4 Ga at 2.41 to 2.43 Å"}, "sites": [{"relaxed_in": "r2SCAN", "place": "the interior of GaN", "sort": "in place of N", "height_over_the_boundary_A": -12.3, "neighbours": "4 Ga at 2.37 to 2.41 Å", "replaces_atom": 33, "largest_move_of_another_atom_A": 0.6, "counts_as_the_interface": false, "energy_eV": {"r2SCAN": -0.01, "HSE06": -0.01}}, {"relaxed_in": "r2SCAN", "place": "the sixth atomic layer of GaN", "sort": "in place of N", "height_over_the_boundary_A": -7.1, "neighbours": "4 Ga at 2.37 to 2.41 Å", "replaces_atom": 49, "largest_move_of_another_atom_A": 0.6, "counts_as_the_interface": false, "energy_eV": {"r2SCAN": 0.0}}, {"relaxed_in": "r2SCAN", "place": "the fourth atomic layer of GaN", "sort": "in place of N", "height_over_the_boundary_A": -4.5, "neighbours": "4 Ga at 2.37 to 2.41 Å", "replaces_atom": 57, "largest_move_of_another_atom_A": 0.6, "counts_as_the_interface": true, "energy_eV": {"r2SCAN": 0.0, "HSE06": 0.0}, "band_offset_shift_eV": {"r2SCAN": null, "HSE06": null}}, {"relaxed_in": "r2SCAN", "place": "the second atomic layer of GaN", "sort": "in place of N", "height_over_the_boundary_A": -2.0, "neighbours": "4 Ga at 2.37 to 2.41 Å", "replaces_atom": 65, "largest_move_of_another_atom_A": 0.6, "counts_as_the_interface": true, "energy_eV": {"r2SCAN": 0.01, "HSE06": 0.0}, "band_offset_shift_eV": {"r2SCAN": null, "HSE06": null}}, {"relaxed_in": "r2SCAN", "place": "the interior of AlN", "sort": "in place of N", "height_over_the_boundary_A": 10.5, "neighbours": "4 Al at 2.35 to 2.40 Å", "replaces_atom": 105, "largest_move_of_another_atom_A": 0.7, "counts_as_the_interface": false, "energy_eV": {"r2SCAN": 2.09, "HSE06": 1.85}}], "change_in_an_electrons_potential_energy": {"about": "In r²SCAN, with the dopant on that lowest site: the median over the other atoms in slices of 4 Å, against the deep atoms of GaN.", "height_over_the_boundary_A": [-22, -18, -14, -10, -6, -2, 2, 5, 10, 14, 18, 21], "eV": [0.08, 0.05, 0.02, 0.02, 0.26, -0.03, -0.01, 0.02, 0.04, 0.07, 0.08, 0.1]}, "why_null": ["For r²SCAN's shift, HSE06's shift, the lower density's shift and a shift in sites: the doped cell has a partly filled band or bent bands, so that the shift depends on where it's read."], "structures": {"about": "Cartesian positions in Å, both relaxed in r²SCAN. The doped one has the lowest site at the interface, and began from PET-MAD's relaxed structure. Atoms count from 1.", "cell": [[6.3656, 0.0, 0.0], [-3.1828, 5.5127, 0.0], [0.0, 0.0, 45.472]], "boundary_z": 23.05, "clean": ["N 0.000 1.838 0.713", "N -1.592 4.595 0.713", "N 3.182 1.838 0.712", "N 1.591 4.595 0.713", "Ga 1.591 0.920 1.349", "Ga -0.001 3.676 1.349", "Ga 4.774 0.920 1.349", "Ga 3.182 3.676 1.349", "N 1.591 0.919 3.311", "N -0.001 3.676 3.312", "N 4.774 0.919 3.312", "N 3.182 3.676 3.312", "Ga -0.001 1.838 3.937", "Ga -1.592 4.595 3.937", "Ga 3.182 1.838 3.937", "Ga 1.591 4.594 3.937", "N -0.001 1.838 5.900", "N -1.592 4.594 5.900", "N 3.182 1.838 5.900", "N 1.591 4.594 5.900", "Ga 1.591 0.919 6.526", "Ga -0.001 3.676 6.526", "Ga 4.774 0.919 6.526", "Ga 3.182 3.676 6.526", "N 1.591 0.919 8.490", "N -0.001 3.676 8.490", "N 4.774 0.919 8.490", "N 3.182 3.676 8.490", "Ga -0.001 1.838 9.115", "Ga -1.592 4.594 9.115", "Ga 3.182 1.838 9.115", "Ga 1.591 4.594 9.115", "N -0.001 1.838 11.079", "N -1.592 4.594 11.079", "N 3.182 1.838 11.079", "N 1.591 4.594 11.079", "Ga 1.591 0.919 11.705", "Ga -0.001 3.676 11.705", "Ga 4.773 0.919 11.705", "Ga 3.182 3.676 11.705", "N 1.590 0.919 13.668", "N -0.001 3.676 13.668", "N 4.773 0.919 13.668", "N 3.182 3.676 13.668", "Ga -0.001 1.838 14.294", "Ga -1.593 4.594 14.294", "Ga 3.182 1.838 14.294", "Ga 1.590 4.594 14.294", "N -0.001 1.838 16.258", "N -1.593 4.594 16.258", "N 3.182 1.838 16.258", "N 1.590 4.594 16.258", "Ga 1.590 0.919 16.884", "Ga -0.001 3.675 16.884", "Ga 4.773 0.919 16.884", "Ga 3.181 3.675 16.884", "N 1.590 0.919 18.848", "N -0.001 3.675 18.848", "N 4.773 0.919 18.848", "N 3.181 3.675 18.848", "Ga -0.001 1.838 19.473", "Ga -1.593 4.594 19.473", "Ga 3.181 1.837 19.473", "Ga 1.590 4.594 19.473", "N -0.001 1.837 21.437", "N -1.593 4.594 21.437", "N 3.181 1.837 21.437", "N 1.590 4.594 21.437", "Ga 1.590 0.919 22.066", "Ga -0.001 3.675 22.065", "Ga 4.773 0.918 22.066", "Ga 3.181 3.675 22.066", "N 1.590 0.918 24.035", "N -0.002 3.675 24.034", "N 4.773 0.918 24.034", "N 3.181 3.675 24.034", "Al -0.002 1.837 24.591", "Al -1.593 4.594 24.591", "Al 3.181 1.837 24.591", "Al 1.590 4.594 24.591", "N -0.001 1.837 26.488", "N -1.593 4.593 26.489", "N 3.181 1.837 26.489", "N 1.590 4.593 26.488", "Al 1.590 0.918 27.055", "Al -0.001 3.675 27.055", "Al 4.773 0.918 27.055", "Al 3.182 3.675 27.055", "N 1.590 0.918 28.951", "N -0.001 3.675 28.951", "N 4.773 0.918 28.951", "N 3.182 3.675 28.951", "Al -0.001 1.837 29.517", "Al -1.592 4.594 29.517", "Al 3.182 1.837 29.517", "Al 1.590 4.594 29.517", "N -0.001 1.837 31.413", "N -1.592 4.594 31.413", "N 3.182 1.837 31.413", "N 1.590 4.594 31.413", "Al 1.591 0.919 31.979", "Al -0.001 3.675 31.979", "Al 4.773 0.919 31.979", "Al 3.182 3.675 31.978", "N 1.591 0.919 33.874", "N -0.001 3.675 33.874", "N 4.774 0.919 33.874", "N 3.182 3.675 33.874", "Al -0.001 1.838 34.440", "Al -1.592 4.594 34.440", "Al 3.182 1.838 34.440", "Al 1.591 4.594 34.440", "N -0.001 1.838 36.336", "N -1.592 4.594 36.336", "N 3.182 1.838 36.336", "N 1.591 4.594 36.336", "Al 1.591 0.919 36.902", "Al -0.001 3.676 36.902", "Al 4.774 0.919 36.902", "Al 3.182 3.676 36.902", "N 1.591 0.920 38.798", "N -0.001 3.676 38.798", "N 4.774 0.919 38.798", "N 3.182 3.676 38.798", "Al -0.001 1.838 39.364", "Al -1.592 4.595 39.364", "Al 3.182 1.838 39.364", "Al 1.591 4.595 39.364", "N -0.001 1.838 41.260", "N -1.592 4.595 41.260", "N 3.182 1.838 41.260", "N 1.591 4.595 41.260", "Al 1.591 0.919 41.826", "Al -0.001 3.676 41.826", "Al 4.774 0.919 41.826", "Al 3.182 3.676 41.826", "N 1.591 0.920 43.722", "N -0.001 3.676 43.722", "N 4.774 0.920 43.722", "N 3.182 3.676 43.722", "Al 0.000 1.838 44.286", "Al -1.592 4.595 44.286", "Al 3.182 1.838 44.286", "Al 1.591 4.595 44.287"], "doped": ["N -0.001 1.838 0.655", "N -1.592 4.594 0.655", "N 3.182 1.838 0.655", "N 1.590 4.594 0.655", "Ga 1.590 0.919 1.275", "Ga -0.001 3.675 1.275", "Ga 4.773 0.919 1.275", "Ga 3.182 3.675 1.275", "N 1.590 0.919 3.230", "N -0.001 3.676 3.231", "N 4.773 0.919 3.231", "N 3.181 3.676 3.231", "Ga -0.001 1.838 3.840", "Ga -1.592 4.595 3.840", "Ga 3.182 1.838 3.840", "Ga 1.590 4.595 3.843", "N -0.001 1.838 5.796", "N -1.592 4.595 5.796", "N 3.181 1.838 5.796", "N 1.590 4.595 5.801", "Ga 1.590 0.920 6.407", "Ga -0.003 3.675 6.407", "Ga 4.773 0.922 6.407", "Ga 3.184 3.675 6.407", "N 1.590 0.920 8.364", "N -0.005 3.674 8.364", "N 4.773 0.925 8.364", "N 3.186 3.674 8.364", "Ga 0.002 1.837 8.980", "Ga -1.592 4.598 8.980", "Ga 3.179 1.837 8.980", "Ga 1.590 4.595 8.956", "N 0.004 1.836 10.942", "N -1.592 4.601 10.942", "N 3.177 1.836 10.942", "N 1.590 4.596 10.898", "Ga 1.590 0.920 11.578", "Ga 0.013 3.685 11.529", "Ga 4.773 0.904 11.529", "Ga 3.167 3.685 11.529", "N 1.591 0.920 13.577", "N 0.028 3.694 13.473", "N 4.773 0.886 13.473", "N 3.153 3.694 13.473", "Ga -0.064 1.875 14.080", "Ga -1.592 4.523 14.080", "Ga 3.245 1.876 14.080", "Ga 1.591 4.595 14.208", "N -0.080 1.884 16.015", "N -1.592 4.504 16.014", "N 3.261 1.884 16.014", "N 1.591 4.595 16.214", "Ga 1.591 0.919 16.135", "Ga -0.019 3.665 16.849", "Ga 4.773 0.941 16.849", "Ga 3.200 3.666 16.850", "Bi 1.592 0.920 18.544", "N -0.009 3.671 18.887", "N 4.774 0.930 18.887", "N 3.191 3.671 18.888", "Ga -0.186 1.946 19.722", "Ga -1.593 4.380 19.722", "Ga 3.369 1.946 19.722", "Ga 1.591 4.595 19.516", "N -0.037 1.859 21.660", "N -1.592 4.551 21.660", "N 3.220 1.859 21.660", "N 1.591 4.594 21.546", "Ga 1.591 0.918 22.166", "Ga 0.024 3.689 22.265", "Ga 4.774 0.891 22.265", "Ga 3.158 3.689 22.265", "N 1.591 0.918 24.160", "N 0.010 3.681 24.216", "N 4.774 0.907 24.216", "N 3.172 3.681 24.216", "Al 0.007 1.833 24.733", "Al -1.592 4.602 24.733", "Al 3.175 1.833 24.733", "Al 1.591 4.594 24.771", "N 0.002 1.836 26.624", "N -1.592 4.596 26.624", "N 3.180 1.836 26.624", "N 1.591 4.594 26.648", "Al 1.591 0.919 27.182", "Al -0.003 3.674 27.180", "Al 4.774 0.921 27.180", "Al 3.185 3.674 27.180", "N 1.591 0.919 29.067", "N -0.002 3.674 29.066", "N 4.774 0.921 29.067", "N 3.184 3.674 29.066", "Al -0.001 1.837 29.618", "Al -1.592 4.593 29.618", "Al 3.183 1.837 29.618", "Al 1.591 4.594 29.612", "N 0.000 1.837 31.504", "N -1.592 4.594 31.504", "N 3.182 1.837 31.504", "N 1.591 4.594 31.501", "Al 1.591 0.919 32.054", "Al 0.000 3.675 32.053", "Al 4.774 0.918 32.053", "Al 3.182 3.675 32.053", "N 1.591 0.918 33.940", "N 0.000 3.675 33.940", "N 4.774 0.918 33.940", "N 3.182 3.675 33.940", "Al 0.000 1.837 34.490", "Al -1.592 4.594 34.490", "Al 3.182 1.837 34.490", "Al 1.591 4.594 34.490", "N -0.001 1.837 36.377", "N -1.592 4.594 36.377", "N 3.182 1.837 36.377", "N 1.591 4.594 36.377", "Al 1.591 0.918 36.926", "Al -0.001 3.675 36.927", "Al 4.774 0.919 36.927", "Al 3.182 3.675 36.927", "N 1.591 0.918 38.813", "N -0.001 3.675 38.814", "N 4.774 0.918 38.814", "N 3.182 3.675 38.814", "Al -0.001 1.837 39.364", "Al -1.592 4.594 39.364", "Al 3.182 1.837 39.364", "Al 1.591 4.594 39.364", "N -0.001 1.837 41.250", "N -1.592 4.594 41.250", "N 3.182 1.837 41.250", "N 1.591 4.594 41.250", "Al 1.591 0.919 41.801", "Al -0.001 3.675 41.801", "Al 4.773 0.919 41.801", "Al 3.182 3.675 41.801", "N 1.591 0.919 43.688", "N -0.001 3.675 43.688", "N 4.773 0.919 43.688", "N 3.182 3.675 43.688", "Al -0.001 1.838 44.236", "Al -1.592 4.594 44.236", "Al 3.182 1.838 44.236", "Al 1.591 4.594 44.236"]}, "notes_on_the_results": {"warnings": ["The clean cell has a built-in field, so its band edges are followed to the boundary, and in r²SCAN its offsets change by 0.11 eV for each Å by which that is placed differently.", "The cell's built-in field acts on any carriers that the dopant frees, so its values depend on the layers' thickness.", "In r²SCAN the segregation energy from AlN changes by +0.31 eV at the lower density, so the main value isn't a lone dopant's."]}, "run_times": ["r²SCAN relaxation in our DFT code, 27 runs (144 atoms): 68 to 260 s each on 16 vCPUs (AMD EPYC, Intel Xeon).", "search of the dopant's sites with the learned potential PET-MAD (144 atoms): 221 s on 16 vCPUs (AMD EPYC).", "r²SCAN single point in our DFT code, 21 runs (144 atoms): 34 to 645 s each on 16 vCPUs (AMD EPYC, Intel Xeon).", "HSE06 single point in our DFT code, 6 runs (144 atoms): 114 to 205 s each on 16 vCPUs (AMD EPYC).", "HSE06 single point in our DFT code, 4 runs (144 atoms): 144 to 246 s each on 32 vCPUs (AMD EPYC).", "r²SCAN relaxation in our DFT code, 4 runs (576 atoms): 143 to 542 s each on 32 vCPUs (AMD EPYC).", "r²SCAN single point in our DFT code, 4 runs (576 atoms): 473 to 878 s each on 60 vCPUs (AMD EPYC, Intel Xeon).", "r²SCAN band edges of a bulk crystal in our DFT code, 4 runs (4 atoms): 4 to 8 s each on 16 vCPUs (AMD EPYC).", "HSE06 band edges of a bulk crystal in our DFT code, 2 runs (4 atoms): 8 to 10 s each on 16 vCPUs (AMD EPYC)."]}